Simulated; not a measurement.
{"material": "amorphous SiO₂/largely crystalline HfO₂ with an oxide layer of 50% Gd and 50% Ta", "family": "dipole layers between amorphous silica and largely crystalline hafnia", "design": {"dopant": "Gd", "codopant": "Ta", "share": 50}, "added_cations_1e14_per_cm2": {"Gd": 3.63, "Ta": 3.63}, "method": "Learned potentials made this structure. NEP89 quenched the two films, and PET-MAD relaxed them, and then, with every mass set to 25 u, melted the middle of the stack at 5000 K, held it at 3200 K for 4.5 ps, cooled it to 1400 K in 9 ps and then to 100 K, and relaxed it. r²SCAN in VASP at 420 eV (PAW, Γ point, dipole correction) then relaxed it for up to 12 steps, towards 0.12 eV/Å. Atoms tagged 0 stayed where the potentials put them, and those tagged 2 moved as one body. A threshold shift is the vacuum step of a blank, which is the same stack with a layer of HfO₂, less this stack's. The learned potential is poor for open 4f shells, so it melted Y in place of Gd, and only the DFT relaxation tells the two apart. There Gd is trivalent, with its 4f electrons held in the core, so their levels are left out of the gap. Our DFT code has no PAW file of Eu, Gd or Yb with 4f in the core, so VASP calculated these cells. The undoped ones are our DFT code's.", "check_against_measurements": "This method missed its check: for six elements, differences between mean shifts were 0.32 V off, where 0.25 was allowed and predicting no change gives 0.44. That supports a large change's direction, and not its size. The other quantities are unchecked. Measured with Gd alone, in other stacks: about −0.35 V from a cap of unknown dose, though +0.11 V without the gate's silicon overlayer (Caraveo-Frescas et al., Applied Physics Letters, 2012).", "limits": "There is no silicon channel, gate metal or fixed charge, and the layer was put at the interface by hand. The potentials have no explicit long-range electrostatics. PET-MAD's energies favour large dipoles more than r²SCAN's do, so it probably exaggerates differences between layers. The slab's free faces can set its gap. The melt's height is fixed by an assumed volume for each oxide, which the added thickness mostly repeats.", "note": "This is one small glass. Its step scatters from glass to glass by 0.6 to 1.2 V, depending on the layer, so only the mean of many is a prediction. A state's shares are of its weight inside VASP's PAW spheres, and another division would give other shares.", "zero_of_the_shifts": "The blank only adds HfO₂ to HfO₂, which should shift nothing, yet its vacuum step lies 0.26 ± 0.05 V from that of the stack with no layer, for an unknown cause. So the zero of these shifts is unsure by about that much, and those from the blank were mostly more negative than the measured ones. This layer's mean shift is negative from the blank and positive from the stack with no layer, so the calculation doesn't show which way it moves a threshold.", "threshold_shift_of_all_cells_V": {"mean": -0.164, "standard_error": 0.07, "cells": 128, "mean_from_the_stack_with_no_layer": 0.1}, "r2SCAN": {"vacuum_step_hafnia_less_silica_eV": -1.404, "slab_gap_eV": 3.801, "highest_filled_state_shares": {"Si": 0.0, "O": 0.88, "Hf": 0.06, "Ta": 0.02, "Gd": 0.04}, "lowest_empty_state_shares": {"Si": 0.01, "O": 0.14, "Hf": 0.02, "Ta": 0.81, "Gd": 0.02}, "threshold_shift_V": -0.136, "largest_force_left_eV_per_angstrom": 0.185, "dopants": {"Gd": {"effective_coordination_number": 5.77, "oxygen_bond_angstrom": 2.321, "share_of_its_oxygens_on_Si": 0.14, "share_of_its_oxygens_on_Hf": 0.86}, "Ta": {"effective_coordination_number": 4.72, "oxygen_bond_angstrom": 1.928, "share_of_its_oxygens_on_Si": 0.32, "share_of_its_oxygens_on_Hf": 0.63}}, "Si_O_Si_bridges": 40, "oxygens_on_one_Si": 16, "O_O_bonds": 0}, "structure_from_the_learned_potentials": {"cell_angstrom": [10.5, 10.5, 30.0], "elements": "Si O Si O O O O Si Si Si O Si Si O O O O O Si O O O Si Si O O Si O O Si Si O Si O O O O O Si O O Si O O O O O Si Si O O O O Si Si O O O O O O Si Si O O O O Si O Si O O O Hf Hf O Hf Hf O Hf Hf O O O O O O O O O Hf Hf Hf O O O O O O O Hf Hf Hf Hf O O O O Hf O O O Hf O O Hf O O O O O Hf O O O O O Hf O O O O Hf O Hf Hf Hf Hf O O O O O Hf Ta O O Ta O Ta O O Gd O O O Gd Gd O Gd O O O O O O Ta O", "tags": "111110010000110110011101010101100001001110000101001011000001110010111011222111211211211111222111121211121212111112122212112122121112111112111221111111111111111111111111", "positions_angstrom": [[7.528, 6.366, 10.168], [7.674, 7.435, 13.771], [1.364, 4.415, 10.696], [3.554, 2.26, 12.809], [7.158, 0.205, 9.996], [4.228, 0.771, 6.228], [3.615, 0.023, 8.583], [10.348, 6.958, 10.277], [8.544, 1.323, 6.344], [1.654, 8.799, 6.848], [7.317, 7.693, 6.326], [6.32, 3.353, 6.38], [7.34, 3.668, 11.619], [7.16, 2.879, 10.198], [10.498, 6.438, 8.77], [7.923, 5.049, 11.034], [8.792, 7.315, 10.445], [3.289, 8.769, 6.679], [4.272, 9.977, 7.198], [6.35, 6.963, 11.058], [2.024, 9.039, 12.561], [7.538, 9.68, 12.428], [1.027, 1.058, 6.06], [5.762, 3.114, 9.379], [3.034, 5.487, 8.245], [4.618, 2.339, 10.258], [7.544, 6.204, 6.968], [0.539, 8.316, 10.744], [8.376, 9.32, 8.208], [4.876, 2.347, 11.9], [8.877, 2.894, 14.299], [3.107, 3.1, 7.354], [0.102, 6.146, 7.19], [7.594, 2.522, 5.796], [7.888, 10.376, 5.928], [8.736, 4.931, 18.296], [9.104, 5.886, 6.661], [1.35, 9.315, 8.39], [3.317, 5.173, 15.172], [9.691, 0.115, 10.277], [0.478, 5.716, 11.094], [2.081, 4.222, 7.89], [1.308, 1.248, 7.665], [0.946, 4.78, 6.882], [2.177, 1.953, 5.281], [0.9, 3.254, 11.659], [8.712, 1.345, 7.989], [4.968, 7.713, 11.285], [7.343, 9.203, 6.928], [6.665, 4.953, 6.388], [5.851, 1.088, 12.17], [1.139, 9.95, 5.801], [5.211, 9.292, 11.101], [3.853, 5.525, 9.66], [8.544, 0.18, 9.112], [5.803, 9.532, 7.32], [6.145, 2.661, 7.859], [0.892, 7.412, 6.54], [7.179, 6.339, 8.547], [8.309, 3.099, 12.783], [1.249, 3.788, 9.202], [6.46, 10.308, 11.408], [2.012, 0.276, 8.776], [4.918, 3.121, 5.543], [2.953, 4.819, 10.825], [10.025, 1.533, 5.699], [1.791, 0.506, 10.362], [8.163, 8.982, 13.759], [5.239, 4.682, 9.43], [3.613, 2.255, 6.054], [4.019, 7.075, 10.125], [9.023, 1.3, 14.713], [2.097, 9.692, 22.87], [9.103, 8.021, 24.0], [0.364, 5.584, 22.392], [0.386, 3.69, 21.219], [9.118, 2.698, 21.814], [0.294, 0.04, 14.952], [9.113, 4.595, 22.897], [10.484, 6.044, 18.256], [5.504, 7.817, 20.233], [7.354, 6.776, 24.128], [7.326, 3.71, 21.349], [7.373, 1.206, 21.578], [5.602, 1.629, 23.574], [1.721, 1.66, 15.191], [9.063, 2.22, 19.82], [5.292, 7.923, 15.676], [10.03, 9.98, 16.721], [5.416, 1.536, 19.767], [3.844, 0.293, 23.407], [7.346, 0.293, 23.418], [5.601, 8.029, 23.993], [6.905, 9.254, 20.299], [3.922, 3.726, 21.271], [2.681, 6.432, 18.463], [1.326, 0.444, 18.873], [3.856, 9.215, 24.71], [1.188, 8.101, 18.09], [9.104, 1.625, 23.59], [3.578, 0.582, 19.479], [6.06, 6.553, 14.574], [1.668, 2.668, 13.328], [3.864, 5.588, 22.39], [3.915, 6.278, 20.511], [2.103, 1.629, 23.572], [7.306, 6.65, 20.508], [2.092, 7.122, 22.193], [7.394, 0.938, 19.38], [3.69, 1.11, 21.584], [0.331, 8.727, 20.383], [0.197, 5.615, 16.37], [2.118, 2.683, 21.844], [5.614, 4.601, 22.887], [5.441, 7.639, 18.285], [0.343, 0.291, 23.417], [5.594, 7.121, 22.188], [3.854, 6.774, 24.131], [7.85, 3.375, 15.477], [0.349, 9.211, 24.718], [5.675, 1.541, 15.52], [0.441, 2.429, 19.089], [7.343, 9.214, 24.719], [3.781, 10.397, 17.597], [2.113, 4.599, 22.889], [0.354, 6.77, 24.137], [0.027, 2.343, 17.185], [7.369, 5.585, 22.39], [0.434, 1.297, 21.632], [7.024, 10.323, 17.686], [5.722, 4.437, 18.173], [5.603, 9.694, 22.858], [7.39, 1.058, 16.093], [0.51, 6.144, 20.349], [0.981, 3.829, 16.229], [8.699, 8.233, 20.448], [5.637, 2.672, 21.771], [2.1, 8.024, 23.999], [2.062, 9.386, 15.329], [2.507, 2.423, 19.651], [3.607, 9.023, 20.019], [9.107, 7.118, 22.192], [9.097, 9.688, 22.873], [2.05, 7.539, 20.135], [7.326, 4.282, 17.29], [7.627, 9.59, 15.198], [2.953, 6.801, 15.181], [0.602, 10.058, 11.476], [9.797, 9.249, 13.65], [0.086, 9.598, 18.512], [9.042, 10.162, 19.485], [4.497, 7.365, 12.83], [3.492, 8.055, 17.196], [4.28, 9.868, 14.002], [10.368, 3.478, 14.414], [7.13, 5.947, 16.195], [3.576, 4.526, 18.878], [3.746, 0.757, 15.562], [0.677, 0.822, 12.945], [7.175, 8.218, 17.062], [4.823, 4.99, 14.676], [7.466, 2.323, 17.773], [5.809, 3.682, 12.224], [2.187, 4.374, 14.322], [1.08, 4.255, 18.424], [3.026, 4.377, 16.602], [3.136, 8.49, 13.897], [9.074, 7.712, 18.491]]}, "structure_after_r2SCAN": {"cell_angstrom": [10.5, 10.5, 30.0], "elements": "Si O Si O O O O Si Si Si O Si Si O O O O O Si O O O Si Si O O Si O O Si Si O Si O O O O O Si O O Si O O O O O Si Si O O O O Si Si O O O O O O Si Si O O O O Si O Si O O O Hf Hf O Hf Hf O Hf Hf O O O O O O O O O Hf Hf Hf O O O O O O O Hf Hf Hf Hf O O O O Hf O O O Hf O O Hf O O O O O Hf O O O O O Hf O O O O Hf O Hf Hf Hf Hf O O O O O Hf Ta O O Ta O Ta O O Gd O O O Gd Gd O Gd O O O O O O Ta O", "tags": "111110010000110110011101010101100001001110000101001011000001110010111011222111211211211111222111121211121212111112122212112122121112111112111221111111111111111111111111", "positions_angstrom": [[7.553, 6.418, 10.148], [7.743, 7.56, 13.734], [1.357, 4.452, 10.68], [3.615, 2.339, 12.86], [7.124, 0.265, 9.922], [4.228, 0.771, 6.228], [3.615, 0.023, 8.583], [10.367, 6.992, 10.264], [8.544, 1.323, 6.344], [1.654, 8.799, 6.848], [7.317, 7.693, 6.326], [6.32, 3.353, 6.38], [7.372, 3.715, 11.559], [7.17, 2.919, 10.156], [10.498, 6.438, 8.77], [7.954, 5.097, 10.991], [8.813, 7.368, 10.422], [3.289, 8.769, 6.679], [4.272, 9.977, 7.198], [6.378, 7.014, 11.041], [2.046, 9.059, 12.496], [7.54, 9.722, 12.305], [1.027, 1.058, 6.06], [5.757, 3.137, 9.365], [3.034, 5.487, 8.245], [4.614, 2.383, 10.268], [7.544, 6.204, 6.968], [0.561, 8.354, 10.71], [8.376, 9.32, 8.208], [4.908, 2.406, 11.904], [8.953, 3.023, 14.182], [3.107, 3.1, 7.354], [0.102, 6.146, 7.19], [7.594, 2.522, 5.796], [7.888, 10.376, 5.928], [8.749, 5.139, 18.128], [9.104, 5.886, 6.661], [1.35, 9.315, 8.39], [3.34, 5.299, 15.066], [9.658, 0.122, 10.296], [0.489, 5.757, 11.096], [2.081, 4.222, 7.89], [1.308, 1.248, 7.665], [0.946, 4.78, 6.882], [2.177, 1.953, 5.281], [0.874, 3.279, 11.619], [8.712, 1.345, 7.989], [4.988, 7.766, 11.212], [7.343, 9.203, 6.928], [6.665, 4.953, 6.388], [5.869, 1.134, 12.137], [1.139, 9.95, 5.801], [5.202, 9.343, 11.01], [3.857, 5.539, 9.647], [8.544, 0.18, 9.112], [5.803, 9.532, 7.32], [6.145, 2.661, 7.859], [0.892, 7.412, 6.54], [7.179, 6.339, 8.547], [8.376, 3.131, 12.671], [1.243, 3.808, 9.198], [6.438, 10.364, 11.332], [2.012, 0.276, 8.776], [4.918, 3.121, 5.543], [2.95, 4.849, 10.818], [10.025, 1.533, 5.699], [1.763, 0.526, 10.351], [8.214, 9.108, 13.641], [5.241, 4.704, 9.413], [3.613, 2.255, 6.054], [4.043, 7.094, 10.079], [9.133, 1.439, 14.607], [2.051, 9.876, 22.668], [9.057, 8.205, 23.799], [0.318, 5.768, 22.19], [0.339, 3.871, 21.04], [9.068, 2.89, 21.637], [0.372, 0.191, 14.865], [9.067, 4.779, 22.696], [10.526, 6.242, 18.075], [5.49, 7.986, 20.044], [7.308, 6.96, 23.926], [7.278, 3.9, 21.174], [7.326, 1.405, 21.398], [5.556, 1.812, 23.373], [1.71, 1.829, 15.146], [9.023, 2.409, 19.656], [5.285, 8.082, 15.472], [10.012, 10.145, 16.579], [5.374, 1.746, 19.605], [3.798, 0.477, 23.206], [7.3, 0.476, 23.217], [5.555, 8.213, 23.792], [6.854, 9.436, 20.132], [3.875, 3.908, 21.115], [2.598, 6.594, 18.29], [1.295, 0.631, 18.733], [3.81, 9.399, 24.509], [1.145, 8.283, 17.978], [9.058, 1.809, 23.389], [3.53, 0.784, 19.304], [6.059, 6.694, 14.41], [1.703, 2.775, 13.264], [3.818, 5.771, 22.189], [3.878, 6.476, 20.324], [2.057, 1.813, 23.371], [7.262, 6.841, 20.32], [2.046, 7.306, 21.992], [7.352, 1.137, 19.21], [3.642, 1.289, 21.4], [0.291, 8.91, 20.248], [0.223, 5.778, 16.205], [2.072, 2.872, 21.667], [5.568, 4.785, 22.686], [5.44, 7.816, 18.102], [0.297, 0.475, 23.216], [5.548, 7.305, 21.986], [3.808, 6.958, 23.929], [7.939, 3.53, 15.348], [0.303, 9.395, 24.517], [5.817, 1.708, 15.309], [0.397, 2.623, 18.944], [7.297, 9.398, 24.517], [3.802, 10.681, 17.437], [2.067, 4.783, 22.687], [0.308, 6.954, 23.936], [-0.033, 2.512, 17.054], [7.323, 5.769, 22.188], [0.39, 1.493, 21.451], [7.044, 10.505, 17.529], [5.719, 4.641, 17.996], [5.557, 9.878, 22.657], [7.491, 1.224, 15.962], [0.485, 6.32, 20.17], [0.98, 3.982, 16.11], [8.661, 8.427, 20.278], [5.597, 2.858, 21.592], [2.054, 8.208, 23.797], [2.112, 9.528, 15.235], [2.466, 2.608, 19.491], [3.561, 9.198, 19.778], [9.061, 7.302, 21.991], [9.051, 9.872, 22.671], [2.014, 7.727, 19.963], [7.342, 4.466, 17.13], [7.699, 9.77, 15.052], [2.968, 6.917, 15.103], [0.576, 10.076, 11.495], [9.845, 9.424, 13.457], [0.037, 9.788, 18.388], [8.993, 10.354, 19.363], [4.542, 7.435, 12.766], [3.474, 8.288, 17.085], [4.303, 10.015, 13.833], [10.428, 3.638, 14.288], [7.127, 6.086, 16.013], [3.575, 4.682, 18.734], [3.847, 0.992, 15.347], [0.82, 0.905, 12.915], [7.225, 8.37, 16.892], [4.855, 5.121, 14.598], [7.439, 2.503, 17.621], [5.854, 3.736, 12.194], [2.229, 4.502, 14.196], [1.044, 4.424, 18.264], [3.028, 4.492, 16.482], [3.19, 8.594, 13.83], [9.079, 7.908, 18.347]]}, "run_times": ["melt and quench of 2 cells with the learned potential PET-MAD, 64 runs (168 atoms): 2,312 to 5,656 s each on 4 vCPUs (AMD EPYC, Intel Xeon).", "r²SCAN relaxation in VASP, 128 runs (168 atoms): 1,260 to 5,704 s each on 16 vCPUs (AMD EPYC, Intel Xeon).", "HSE06 single point in VASP, 4 runs (168 atoms): 2,047 to 4,325 s each on 16 vCPUs (AMD EPYC)."]}